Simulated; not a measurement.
{"material": "amorphous Ta₅₅Hf₄₅ oxide", "nominal_atomic_percent": {"Hf": 13.74, "O": 69.47, "Ta": 16.79}, "how_its_cells_were_made": "The learned potential PET-MAD-S 1.6 cooled 6 melts of about 99 atoms (starting temperature 4400 to 4500 K) at 97 to 99 K/ps, with its pressure corrected to DFT's, to 45% of their starting temperature, and then to 300 K in a few ps. VASP, in r²SCAN+rVV10 without spin, then relaxed each glass's atoms and volume at 0 K. Springs kept the hot anions from pairing. So fast a quench leaves more disorder than a real glass has, and the composition may really crystallise or unmix.", "cell": "Number 5 of 6. One cell's values scatter about the glass's.", "atoms_in_the_cell": {"Hf": 13, "O": 71, "Ta": 18}, "structure": {"method": "A learned potential's quench, last relaxed in r²SCAN+rVV10 by our DFT code.", "cubic_cell_side_angstrom": 10.921, "positions_angstrom": {"Hf": [[0.3, 4.92, 3.7], [10.74, 6.31, 0.59], [2.33, 7.12, 8.9], [5.14, 8.05, 0.0], [5.2, 1.92, 7.94], [1.51, 9.92, 5.01], [6.56, 2.76, 5.06], [6.26, 7.8, 3.38], [5.05, 10.81, 4.72], [2.23, 10.22, 9.72], [0.12, 5.17, 7.15], [10.08, 8.56, 3.03], [7.84, 7.31, 8.98]], "O": [[3.76, 5.43, 6.12], [6.74, 6.24, 2.27], [4.64, 6.87, 4.06], [1.7, 6.45, 10.77], [6.3, 9.93, 3.34], [0.69, 7.16, 7.48], [6.7, 3.61, 3.26], [4.42, 6.25, 0.67], [1.82, 5.16, 8.33], [3.38, 8.41, 10.21], [0.75, 3.12, 7.43], [0.34, 2.97, 4.04], [9.08, 4.89, 1.09], [0.97, 8.66, 9.43], [4.0, 4.07, 2.17], [6.8, 1.17, 1.55], [5.39, 9.03, 5.9], [7.31, 2.29, 7.23], [6.01, 8.47, 8.9], [6.48, 1.82, 9.68], [0.94, 2.36, 10.55], [0.36, 10.78, 10.44], [10.41, 6.6, 2.76], [3.2, 9.03, 7.88], [8.63, 2.38, 4.72], [6.74, 10.75, 7.98], [2.69, 10.35, 0.8], [10.77, 0.46, 5.0], [9.21, 10.76, 2.97], [8.69, 9.57, 6.24], [3.36, 10.08, 3.85], [2.29, 5.32, 3.31], [10.82, 4.69, 10.0], [10.73, 8.43, 1.07], [1.0, 9.58, 3.07], [4.41, 0.07, 9.36], [9.09, 4.27, 7.51], [6.68, 4.73, 5.69], [1.18, 5.46, 5.47], [9.2, 9.05, 8.61], [9.64, 5.16, 5.1], [5.96, 3.94, 8.57], [4.66, 8.55, 1.96], [9.5, 7.23, 10.22], [8.98, 2.68, 10.08], [9.19, 6.82, 7.27], [6.92, 7.09, 10.79], [2.8, 4.21, 10.75], [4.25, 6.23, 8.53], [9.74, 1.03, 7.44], [2.36, 8.07, 5.26], [7.66, 7.29, 4.76], [5.07, 1.75, 3.84], [1.73, 0.88, 8.49], [10.61, 8.43, 5.04], [0.66, 4.55, 1.57], [4.98, 3.13, 6.37], [2.32, 7.36, 2.08], [4.59, 0.38, 6.7], [8.69, 10.19, 0.28], [6.74, 6.4, 7.41], [9.89, 2.21, 1.88], [7.83, 5.21, 9.63], [6.16, 9.86, 0.44], [4.36, 1.65, 0.89], [6.91, 0.66, 5.32], [3.54, 2.77, 8.64], [0.63, 9.96, 6.99], [6.28, 3.81, 0.66], [8.12, 8.51, 2.35], [2.13, 0.79, 5.76]], "Ta": [[8.12, 5.92, 5.87], [1.95, 3.44, 9.29], [5.57, 0.69, 10.81], [7.3, 5.35, 0.74], [0.74, 1.23, 6.97], [10.18, 9.32, 10.36], [10.4, 3.26, 0.35], [4.99, 9.56, 7.64], [9.97, 1.65, 3.75], [2.82, 9.16, 2.19], [5.37, 2.86, 2.16], [2.87, 5.48, 1.3], [7.68, 10.39, 1.89], [8.08, 0.31, 6.8], [5.22, 5.16, 7.34], [7.94, 3.48, 8.74], [2.98, 6.4, 4.77], [10.29, 8.58, 6.94]]}}, "density": {"method": "The volume that VASP's r²SCAN+rVV10 gave after the learned potential's quench.", "known_error": "It was 4% from the measured density (root mean square) in 45 oxide glasses and dense films.", "g_per_cm3": 8.56}, "thermal_conductivity": {"method": "Calculated by the harmonic theory of Allen and Feldman, in r²SCAN+rVV10 without spin, by our plane-wave PAW DFT code. That relaxed the cell's atoms again at its volume, to 0.003 eV/Å, and found its force constants by perturbation theory, at 500 eV and Γ. They were interpolated to 4×4×4 wavevectors, with the long-ranged forces of the Born charges. A mode's diffusivity sums its couplings to the others by the heat flux, and we gave that sum's delta function a Gaussian's standard deviation of 1.1 meV, which is four spacings of the lower half of the modes. The modes have Bose–Einstein statistics, and the structure is frozen at every temperature. Anharmonicity, the long free paths of sound waves, any electrons' heat and a film's interfaces are left out.", "known_error": "It usually reads low, and it failed its check on films. For about 55 bulk oxide glasses at room temperature, it gave a median 0.8 of the measured value, and 0.65 to 1.1 for eight in ten. About a quarter of those were measured as diffusivities, which we multiplied by our own heat capacities. For 19 oxide and nitride films the median was 0.8 too, but that range was 0.5 to 1.6, and it predicted the changes between one laboratory's films no better than assuming none. In–Zn and In–Ga–Zn oxides read 0.45 to 0.75, and no oxide of Hf or Zr could be checked. Other temperatures are nearly unchecked, and the cold values can be much lower still, as Si₃N₄'s was at 100 K.", "at_300_k_w_per_m_k": 0.762, "along_x_y_and_z_at_300_k_w_per_m_k": [0.799, 0.711, 0.778], "by_temperature_w_per_m_k": {"100 K": 0.388, "150 K": 0.528, "200 K": 0.631, "250 K": 0.706, "300 K": 0.762, "400 K": 0.835, "500 K": 0.878, "600 K": 0.904}}, "dielectric_response": {"method": "Perturbation theory in r²SCAN+rVV10 by our DFT code, on a shifted 2×2×2 mesh, with the ions' part from the harmonic modes at Γ. One soft mode can dominate that part in a cell.", "known_error": "These weren't themselves checked against measurements. In 356 oxide cells both constants were a median 2% above those of a method in VASP, whose static constant erred by about 25% against measured oxides. That one was 1.6 to 1.8 times too high for five of nine films with much La or Zr, and only 0.4 to 0.6 of the four highest measured constants, those of Nb₂O₅, SrTa₂O₆, LaLuO₃ and a bismuth borate.", "electronic_dielectric_constant": 4.44, "static_dielectric_constant": 21.7, "mean_born_charges_e": {"Hf": 5.32, "O": -2.49, "Ta": 5.97}}, "run_times": ["r²SCAN+rVV10 relaxation, perturbation theory with a field and Allen–Feldman sums in our DFT code (102 atoms): 686 s on 16 vCPUs (AMD EPYC)."]}